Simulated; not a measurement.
{"material": "monolayer PtS₂ on Pb(100)", "family": "contacts to monolayer semiconductors", "design": {"channel": "PtS2", "contact": "Pb", "face": "(100)"}, "system": "monolayer PtS₂ on Pb(100)", "channel": "PtS₂", "contact": "Pb", "contact_structure": "fcc", "contact_face": "(100)", "method": "One unstrained sheet on a slab of the contact, relaxed in r²SCAN+rVV10 by our DFT code, with 0.1 eV of Gaussian smearing, from a structure that the learned potential PET-MAD had chosen and relaxed. The free sheet's HSE06 band edges, with spin–orbit shifts from r²SCAN in VASP, are placed by the electrostatic potential at the sheet's innermost atoms. The values are the cells' weighted mean.", "check_against_measurements": {"summary": "Against published spectra of 18 monolayers on clean conductors (such as those of Bruix et al.), hole barriers were 0.20 eV off (root mean square, and 0.64 at worst), and the change from one channel to another 0.13 eV off, while three monolayer transistors' electron barriers (Xing et al. and Liu et al.) were 0.16 to 0.63 eV under the calculated ones. The change from one contact to another is much less sure: in those spectra it was 0.23 eV off, no better than predicting no change (0.20), and in devices, mostly of thicker flakes that were calculated as one sheet, it was 0.34 eV off against 0.42, a gain that rests on one laboratory's series, with only 5 of 14 large calculated changes measured at half their size or more. One more measured contact gave no result, as its relaxation didn't settle. A later comparison, with one spectrum each of MoSSe, WSSe, PtTe₂, phosphorene, arsenene and PbI₂ (such as that of Sakano et al.), was worse: their hole barriers were 0.38 eV off (0.73 for phosphorene), and a change of channel 0.41 eV, against 0.73 for predicting none. Beyond those, only the dichalcogenides of Mo and W, PtSe₂, InSe and GaSe were compared. The other properties, the metallic compounds and most of the other contacts weren't.", "properties": {"electron barrier": {"bar": "missed, with an error of 0.23 eV in a change of contact in spectra, against 0.20 for predicting no change, though it met the bar in devices and, over all the spectra, for a change of channel", "least_change_taken_as_resolved": "0.45 eV"}, "hole barrier": {"bar": "missed, with an error of 0.23 eV in a change of contact in spectra, against 0.20 for predicting no change, though it met the bar in devices and, over all the spectra, for a change of channel", "least_change_taken_as_resolved": "0.45 eV"}}, "failed": {"a barrier's change between two contacts, against spectra": "an error in a change of 0.23 eV, against a bar of 0.40 and 0.20 for predicting no change, though it beat that against devices"}}, "limits": "This is an ideal, clean and static contact to an undoped sheet, unlike a metal that is evaporated straight onto one. The free sheet's edges are moved rigidly, which leaves out the contact's screening of the gap and the mixing of their states. Barriers read from transistors can be far lower. Only pure Fe, Co and Ni have spin, and no charge density wave is looked for, though a contact's free top layer can relax into one. The sheet can shift one thin slab's work function by up to about 0.3 eV.", "definitions": "The electron barrier is the sheet's conduction edge less the Fermi level, and the hole barrier the Fermi level less its valence edge. The spacing is between the two facing planes of atoms. The work of separation parts the two without letting either relax.", "free_sheet": {"structure": "1T", "lattice_A": [3.523, 3.523], "ionisation_energy_eV": 6.964, "electron_affinity_eV": 4.313}, "values": {"electron_barrier_eV": 0.717, "hole_barrier_eV": 1.933, "work_function_of_slab_underside_eV": 3.949, "vacuum_level_change_on_adding_sheet_eV": 1.036, "rigid_work_of_separation_J_per_m2": 0.474, "spacing_between_outer_planes_A": 2.883}, "cells": [{"contact_thickness": "4 planes", "contact_strains": [0.0058, -0.0045], "area_A2": 86.0, "weight": 0.5, "values": {"electron_barrier_eV": 0.686, "hole_barrier_eV": 1.964, "work_function_of_slab_underside_eV": 4.005, "vacuum_level_change_on_adding_sheet_eV": 0.958, "rigid_work_of_separation_J_per_m2": 0.424, "spacing_between_outer_planes_A": 2.947}, "largest_force_eV_per_A": 0.019, "structure_from_learned_potential": {"cell_A": [[3.523, 0.0, 0.0], [0.0, 24.41, 0.0], [0.0, 0.0, 27.017]], "symbols": ["Pt", "S", "S", "Pt", "S", "S", "Pt", "S", "S", "Pt", "S", "S", "Pt", "S", "S", "Pt", "S", "S", "Pt", "S", "S", "Pt", "S", "S", "Pb", "Pb", "Pb", "Pb", "Pb", "Pb", "Pb", "Pb", "Pb", "Pb", "Pb", "Pb", "Pb", "Pb", "Pb", "Pb", "Pb", "Pb", "Pb", "Pb", "Pb", "Pb", "Pb", "Pb", "Pb", "Pb", "Pb", "Pb"], "positions_A": [[2.473, 15.924, 18.709], [2.46, 17.996, 19.909], [4.233, 16.909, 17.441], [4.224, 18.977, 18.618], [4.233, 21.041, 19.816], [5.986, 19.962, 17.337], [2.469, 22.028, 18.538], [2.464, 24.072, 19.772], [4.23, 23.035, 17.275], [4.228, 25.084, 18.517], [4.23, 27.095, 19.803], [5.989, 26.122, 17.273], [2.467, 28.135, 18.574], [2.46, 30.134, 19.894], [4.229, 29.191, 17.356], [4.224, 31.187, 18.67], [4.23, 33.195, 19.979], [5.984, 32.233, 17.444], [2.467, 34.234, 18.741], [2.456, 36.268, 20.018], [4.227, 35.261, 17.512], [4.22, 37.287, 18.756], [4.236, 39.341, 19.989], [5.983, 38.286, 17.496], [0.041, 20.896, 14.491], [-0.001, 17.41, 14.501], [-0.017, 13.946, 14.512], [0.047, 10.478, 14.529], [-0.06, 6.999, 14.486], [0.07, 3.487, 14.486], [-0.078, -0.007, 14.473], [1.762, 22.666, 12.101], [1.762, 19.179, 12.101], [1.762, 15.692, 12.101], [1.762, 12.205, 12.101], [1.762, 8.718, 12.101], [1.762, 5.231, 12.101], [1.762, 1.744, 12.101], [3.523, 0.0, 9.343], [3.523, 20.923, 9.343], [3.523, 17.436, 9.343], [3.523, 13.949, 9.343], [3.523, 10.461, 9.343], [3.523, 6.974, 9.343], [3.523, 3.487, 9.343], [1.762, 1.744, 7.0], [1.762, 22.666, 7.0], [1.762, 19.179, 7.0], [1.762, 15.692, 7.0], [1.762, 12.205, 7.0], [1.762, 8.718, 7.0], [1.762, 5.231, 7.0]]}, "structure_after_dft": {"cell_A": [[3.523, 0.0, 0.0], [0.0, 24.41, 0.0], [0.0, 0.0, 27.017]], "symbols": ["Pt", "S", "S", "Pt", "S", "S", "Pt", "S", "S", "Pt", "S", "S", "Pt", "S", "S", "Pt", "S", "S", "Pt", "S", "S", "Pt", "S", "S", "Pb", "Pb", "Pb", "Pb", "Pb", "Pb", "Pb", "Pb", "Pb", "Pb", "Pb", "Pb", "Pb", "Pb", "Pb", "Pb", "Pb", "Pb", "Pb", "Pb", "Pb", "Pb", "Pb", "Pb", "Pb", "Pb", "Pb", "Pb"], "positions_A": [[2.48, 15.924, 18.772], [2.465, 18.005, 19.94], [4.245, 16.882, 17.48], [4.233, 18.969, 18.631], [4.249, 21.046, 19.787], [5.991, 19.924, 17.319], [2.482, 22.015, 18.49], [2.47, 24.067, 19.689], [4.248, 23.006, 17.202], [4.236, 25.076, 18.431], [4.246, 27.084, 19.709], [5.994, 26.117, 17.176], [2.482, 28.135, 18.494], [2.469, 30.116, 19.838], [4.246, 29.214, 17.285], [4.234, 31.192, 18.641], [4.248, 33.176, 19.992], [5.993, 32.267, 17.436], [2.482, 34.241, 18.777], [2.467, 36.258, 20.079], [4.246, 35.284, 17.556], [4.233, 37.29, 18.829], [4.248, 39.343, 20.059], [5.992, 38.284, 17.564], [0.055, 20.878, 14.433], [-0.034, 17.408, 14.438], [0.011, 13.936, 14.452], [-0.007, 10.48, 14.439], [-0.018, 7.007, 14.424], [0.036, 3.48, 14.415], [-0.07, -0.012, 14.413], [1.762, 22.666, 12.057], [1.762, 19.179, 12.057], [1.762, 15.692, 12.057], [1.762, 12.205, 12.057], [1.762, 8.718, 12.057], [1.762, 5.231, 12.057], [1.762, 1.744, 12.057], [3.523, 0.0, 9.398], [3.523, 20.923, 9.398], [3.523, 17.436, 9.398], [3.523, 13.949, 9.398], [3.523, 10.461, 9.398], [3.523, 6.974, 9.398], [3.523, 3.487, 9.398], [1.762, 1.744, 7.098], [1.762, 22.666, 7.098], [1.762, 19.179, 7.098], [1.762, 15.692, 7.098], [1.762, 12.205, 7.098], [1.762, 8.718, 7.098], [1.762, 5.231, 7.098]]}}, {"contact_thickness": "5 planes", "contact_strains": [0.0058, -0.0045], "area_A2": 86.0, "weight": 0.5, "values": {"electron_barrier_eV": 0.749, "hole_barrier_eV": 1.902, "work_function_of_slab_underside_eV": 3.893, "vacuum_level_change_on_adding_sheet_eV": 1.114, "rigid_work_of_separation_J_per_m2": 0.525, "spacing_between_outer_planes_A": 2.82}, "largest_force_eV_per_A": 0.026, "structure_from_learned_potential": {"cell_A": [[3.523, 0.0, 0.0], [0.0, 24.41, 0.0], [0.0, 0.0, 29.43]], "symbols": ["Pt", "S", "S", "Pt", "S", "S", "Pt", "S", "S", "Pt", "S", "S", "Pt", "S", "S", "Pt", "S", "S", "Pt", "S", "S", "Pt", "S", "S", "Pb", "Pb", "Pb", "Pb", "Pb", "Pb", "Pb", "Pb", "Pb", "Pb", "Pb", "Pb", "Pb", "Pb", "Pb", "Pb", "Pb", "Pb", "Pb", "Pb", "Pb", "Pb", "Pb", "Pb", "Pb", "Pb", "Pb", "Pb", "Pb", "Pb", "Pb", "Pb", "Pb", "Pb", "Pb"], "positions_A": [[0.884, 10.343, 21.073], [0.889, 12.352, 22.387], [2.645, 11.392, 19.852], [2.649, 13.394, 21.153], [2.64, 15.429, 22.43], [4.407, 14.425, 19.92], [0.881, 16.453, 21.172], [0.892, 18.506, 22.413], [2.647, 17.464, 19.922], [2.652, 19.51, 21.139], [2.637, 21.576, 22.351], [4.405, 20.506, 19.874], [0.879, 22.566, 21.066], [0.888, 24.631, 22.267], [2.645, 23.553, 19.788], [2.648, 25.617, 20.983], [2.643, 27.662, 22.21], [4.404, 26.616, 19.707], [0.886, 28.664, 20.947], [0.892, 30.678, 22.224], [2.649, 29.688, 19.691], [2.652, 31.707, 20.988], [2.643, 33.707, 22.3], [4.412, 32.754, 19.756], [0.057, 20.867, 17.0], [-0.094, 17.446, 17.024], [0.147, 14.016, 17.014], [-0.133, 10.523, 16.963], [0.138, 7.0, 16.965], [-0.077, 3.458, 16.953], [0.029, -0.065, 16.965], [1.762, 22.666, 14.496], [1.762, 19.179, 14.496], [1.762, 15.692, 14.496], [1.762, 12.205, 14.496], [1.762, 8.718, 14.496], [1.762, 5.231, 14.496], [1.762, 1.744, 14.496], [3.523, 0.0, 11.987], [3.523, 20.923, 11.987], [3.523, 17.436, 11.987], [3.523, 13.949, 11.987], [3.523, 10.461, 11.987], [3.523, 6.974, 11.987], [3.523, 3.487, 11.987], [1.762, 1.744, 9.363], [1.762, 22.666, 9.363], [1.762, 19.179, 9.363], [1.762, 15.692, 9.363], [1.762, 12.205, 9.363], [1.762, 8.718, 9.363], [1.762, 5.231, 9.363], [0.0, 3.487, 7.0], [0.0, 0.0, 7.0], [0.0, 20.923, 7.0], [0.0, 17.436, 7.0], [0.0, 13.949, 7.0], [0.0, 10.461, 7.0], [0.0, 6.974, 7.0]]}, "structure_after_dft": {"cell_A": [[3.523, 0.0, 0.0], [0.0, 24.41, 0.0], [0.0, 0.0, 29.43]], "symbols": ["Pt", "S", "S", "Pt", "S", "S", "Pt", "S", "S", "Pt", "S", "S", "Pt", "S", "S", "Pt", "S", "S", "Pt", "S", "S", "Pt", "S", "S", "Pb", "Pb", "Pb", "Pb", "Pb", "Pb", "Pb", "Pb", "Pb", "Pb", "Pb", "Pb", "Pb", "Pb", "Pb", "Pb", "Pb", "Pb", "Pb", "Pb", "Pb", "Pb", "Pb", "Pb", "Pb", "Pb", "Pb", "Pb", "Pb", "Pb", "Pb", "Pb", "Pb", "Pb", "Pb"], "positions_A": [[0.879, 10.356, 21.034], [0.901, 12.359, 22.357], [2.641, 11.408, 19.812], [2.659, 13.407, 21.126], [2.637, 15.434, 22.415], [4.419, 14.441, 19.891], [0.88, 16.46, 21.159], [0.903, 18.512, 22.402], [2.646, 17.468, 19.902], [2.66, 19.512, 21.123], [2.641, 21.579, 22.325], [4.418, 20.499, 19.842], [0.884, 22.562, 21.035], [0.901, 24.629, 22.226], [2.649, 23.543, 19.742], [2.658, 25.612, 20.94], [2.641, 27.658, 22.156], [4.418, 26.608, 19.651], [0.884, 28.663, 20.896], [0.897, 30.679, 22.166], [2.645, 29.689, 19.631], [2.655, 31.714, 20.935], [2.637, 33.712, 22.252], [4.418, 32.765, 19.7], [0.002, 20.864, 16.964], [-0.077, 17.434, 16.998], [0.116, 14.009, 16.982], [-0.112, 10.521, 16.944], [0.128, 6.992, 16.925], [-0.116, 3.456, 16.916], [0.066, -0.062, 16.931], [1.762, 22.666, 14.487], [1.762, 19.179, 14.487], [1.762, 15.692, 14.487], [1.762, 12.205, 14.487], [1.762, 8.718, 14.487], [1.762, 5.231, 14.487], [1.762, 1.744, 14.487], [3.523, 0.0, 12.015], [3.523, 20.923, 12.015], [3.523, 17.436, 12.015], [3.523, 13.949, 12.015], [3.523, 10.461, 12.015], [3.523, 6.974, 12.015], [3.523, 3.487, 12.015], [1.762, 1.744, 9.42], [1.762, 22.666, 9.42], [1.762, 19.179, 9.42], [1.762, 15.692, 9.42], [1.762, 12.205, 9.42], [1.762, 8.718, 9.42], [1.762, 5.231, 9.42], [0.0, 3.487, 7.092], [0.0, 0.0, 7.092], [0.0, 20.923, 7.092], [0.0, 17.436, 7.092], [0.0, 13.949, 7.092], [0.0, 10.461, 7.092], [0.0, 6.974, 7.092]]}}], "run_times": ["starting structure from the learned potential PET-MAD, 2 runs (52 to 59 atoms): 30 to 41 s each on 16 vCPUs (AMD EPYC, Intel Xeon).", "r²SCAN+rVV10 relaxation in our DFT code, 2 runs (52 to 59 atoms): 319 to 354 s each on 16 vCPUs (AMD EPYC).", "r²SCAN+rVV10 single point in our DFT code, 2 runs (52 to 59 atoms): 171 to 292 s each on 16 vCPUs (AMD EPYC).", "r²SCAN+rVV10 single points on the whole and its two parts in our DFT code, 2 runs (52 to 59 atoms): 166 to 291 s each on 16 vCPUs (AMD EPYC)."]}